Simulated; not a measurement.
{"formula": "SrSiF6", "space_group": "R-3", "property": "band gap", "method": {"name": "HSE06, without phonons or spin–orbit coupling, but for the values that name the coupling", "program": "dft"}, "notes": ["Coordinates of k are in the reciprocal axes of the conventional cell."], "caution": "The crystal's structure or ground state is in some doubt; see the notes after the results.", "values": {"band_gap_eV": 9.91, "gap_type": "indirect", "valence_top_at": "zone-boundary point k = (0.5, 0, 0.5)", "conduction_bottom_at": "Γ", "least_direct_gap_eV": 10.1, "least_direct_gap_at": "Γ", "band_gap_with_spin_orbit_eV": 9.91}, "structure": {"cell": {"a": 5.164, "c": 14.247}, "sites": [["Si", "3a", 0, 0, 0], ["Sr", "3b", 0, 0, 0.5], ["F", "18f", -0.0807, 0.306, 0.2645]], "relaxed_in": "r²SCAN", "starting_structure": "a guess, made by putting other elements into a known structure and scaling its cell"}, "ground_state": {"method": "r²SCAN", "program": "dft", "energy_above_hull_meV_per_atom": 31, "band_gap_eV": 8.49, "magnetic_order": "none"}, "notes_on_the_results": {"notes": ["Spin–orbit coupling doesn't change the gap in r²SCAN on this structure, and so is taken not to change HSE06's.", "The remaining notes are on the crystal's structure and ground state.", "The crystal's relaxation moved far from the starting structure.", "The crystal lies 31 meV per atom above another structure of this formula, one built by analogy with a form of BaSiF₆, in space group R-3m."], "on_the_method": {"known_error": "In our tests on 19 halides to which it gave over 6 eV, HSE06 was 2 eV narrower than the measured gap on average."}}, "run_times": {"this_property": ["HSE06 single point (8 atoms, 4×4×4 k-mesh): 6 s on 16 vCPUs (AMD EPYC).", "r²SCAN+SOC single point with band energies (8 atoms, 98 k-points, with a search for the band edges over many further k-points): 6 s on 16 vCPUs (AMD EPYC).", "Together these used 3.2 vCPU-minutes.", "Of these, the runs added for a study of the band edges with spin–orbit coupling (methods run: r²SCAN+SOC) used 96 vCPU-seconds.", "A calculation may also rest on runs that weren't added for it."]}}